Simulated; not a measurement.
{"formula": "SrPtCu2", "space_group": "R3m", "property": "relaxed structure and formation energy", "method": {"name": "r²SCAN", "program": "our DFT code", "known_error": "On alloys and other crystals with few anions or none in our tests, it missed measured formation enthalpies by 0.05 eV per atom and volumes by 1.5% on average. Its competing phases and elements may have used any of our builds. Put on one zero, their energies agreed within 0.13 meV per atom in nine of ten, but about one magnetic run in fifty ended in another state."}, "notes": ["A learned potential took the relaxation's first steps, and DFT finished it. No distortion of lower symmetry was looked for, except any that an order of spins or orbitals brings, so the crystal may be unstable against one.", "The values with spin–orbit coupling rest on a further run, with no atom moved. All the others leave it out. In our tests on six compounds, our DFT code and VASP differed by 0.01 eV per atom on average in the coupling's effect on the formation energy.", "The hull is built from a list of measured and predicted phases of these elements, in the same method. Most of those were relaxed by a learned potential and then loosely by DFT, which in a few left the potential's cell as it was.", "In our tests the cohesive energies of 22 transition metals missed by 0.4 eV per atom on average, and a compound carries its elements' errors in proportion.", "The states at the Fermi level are averaged over about 0.1 eV.", "A label such as Cu1 counts that element's sites, in the structure's order.", "The formation energy is relative to fcc Sr (ferromagnetic in r²SCAN, unlike the real metal; the moments lower that metal by about 8 meV per Sr atom), fcc Pt and fcc Cu.", "Our list of phases has no other structure of this formula, so none was compared."], "values": {"formation_energy_eV_per_atom": -0.386, "energy_above_hull_meV_per_atom": 65, "cohesive_energy_eV_per_atom": 4.2, "band_gap_eV": 0.0, "states_at_fermi_level_per_eV_per_atom": 0.37, "unenhanced_sommerfeld_coefficient_mJ_per_K2_per_mol_of_atoms": 0.87, "density_g_per_cm3": 8.21, "volume_Å3_per_atom": 20.73, "magnetic_order": "none", "formation_energy_with_spin_orbit_eV_per_atom": -0.369, "band_gap_with_spin_orbit_eV": 0.0, "states_at_fermi_level_with_spin_orbit_per_eV_per_atom": 0.38, "dimensions_of_bonding": 3, "is_polar": true, "nearest_neighbours_Å": {"Pt–Cu": 2.5, "Cu–Cu": 2.51, "Sr–Cu": 2.89}, "neighbours": {"Sr": "10 Cu (1 at 2.89 and 9 at 3.38 to 3.64 Å) and 4 Pt (1 at 3.00 and 3 at 3.30 Å)", "Pt": "6 Cu (3 at 2.50 and 3 at 2.58 Å) and 4 Sr (1 at 3.00 and 3 at 3.30 Å)", "Cu1": "3 Pt at 2.50 Å, 3 Cu at 2.51 Å and 6 Sr (3 at 3.54 and 3 at 3.64 Å) [distorted icosahedron]", "Cu2": "3 Cu at 2.51 Å, 3 Pt at 2.58 Å and 4 Sr (1 at 2.89 and 3 at 3.38 Å)"}, "lowest_mixture_of_other_formulas": [{"formula": "SrPt", "space_group": "P6_3/mmc", "share_of_atoms": 0.5, "formation_energy_eV_per_atom": -0.902, "structure_is_by_analogy": true}, {"formula": "Cu", "share_of_atoms": 0.5}], "energy_above_that_mixture_meV_per_atom": 65}, "structure": {"cell": {"a": 4.298, "c": 15.549}, "sites": [["Sr", "3a", 0, 0, 0], ["Pt", "3a", 0, 0, 0.1929], ["Cu", "3a", 0, 0, 0.5043], ["Cu", "3a", 0, 0, 0.8144]], "relaxed_in": "r²SCAN", "before_relaxation": {"source": "a calculated one from the Alexandria database", "space_group": "R3m", "cell": {"a": 4.351, "c": 15.557}, "sites": [["Sr", "3a", 0, 0, 0], ["Pt", "3a", 0, 0, 0.1946], ["Cu", "3a", 0, 0, 0.5045], ["Cu", "3a", 0, 0, 0.8129]]}}, "notes_on_the_results": {"notes": ["No lower state came from starting with parallel or opposed spins."]}, "run_times": {"relaxation_and_ground_state": ["The learned potential PET-MAD, first guess at the structure, which DFT may not use (4 atoms): 12 s on 4 vCPUs (AMD EPYC).", "Our DFT code, r²SCAN single point, 7 runs: from 6 s (4 atoms, 448 k-points, light settings) to 29 s (8 atoms, 256 k-points, spin-polarised, light settings) on 4 vCPUs (Intel Xeon), summing to 99 s.", "Our DFT code, r²SCAN single point, 2 runs (8 atoms, spin-polarised, light settings): 20 s (224 k-points) and 21 s (256 k-points) on 16 vCPUs (Intel Xeon).", "Our DFT code, r²SCAN relaxation (4 atoms, 675 k-points, 5 steps): 16 s on 4 vCPUs (Intel Xeon).", "Our DFT code, r²SCAN relaxation (4 atoms, 2,560 k-points, 4 steps): 21 s on 16 vCPUs (Intel Xeon).", "Our DFT code, r²SCAN single point with band energies (4 atoms, 675 k-points, bands at 264 k-points): 59 s on 4 vCPUs (Intel Xeon).", "Our DFT code, r²SCAN single point with density of states (4 atoms, 1,960 k-points): 45 s on 4 vCPUs (Intel Xeon).", "Our DFT code, r²SCAN+SOC single point with density of states (4 atoms, 1,960 k-points): 53 s on 16 vCPUs (Intel Xeon).", "Together these used 46 vCPU-minutes."]}}